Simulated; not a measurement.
{"formula": "Ca2MgAg3Sn4", "space_group": "P-4m2", "property": "relaxed structure and formation energy", "method": {"name": "r²SCAN", "program": "dft", "known_error": "On alloys and other crystals with few anions or none in our tests, it missed measured formation enthalpies by 0.05 eV per atom and volumes by 1.5% on average. Its competing phases and elements may have used any of our builds. Put on one zero, their energies agreed within 0.13 meV per atom in nine of ten, but about one magnetic run in fifty ended in another state."}, "notes": ["A learned potential took the relaxation's first steps, and DFT finished it. No distortion of lower symmetry was looked for, except any that an order of spins or orbitals brings, so the crystal may be unstable against one.", "The values with spin–orbit coupling rest on a further run, with no atom moved. All the others leave it out.", "The hull is built from a list of measured and predicted phases of these elements, in the same method. Most of those were relaxed by a learned potential and then loosely by DFT, which in a few left the potential's cell as it was.", "In our tests the cohesive energies of 22 transition metals missed by 0.4 eV per atom on average, and a compound carries its elements' errors in proportion.", "The states at the Fermi level are averaged over about 0.1 eV.", "A label such as Ag1 counts that element's sites, in the structure's order.", "The formation energy is relative to fcc Ca, hcp Mg, fcc Ag and grey Sn.", "Our list of phases has no other structure of this formula, so none was compared.", "r²SCAN puts grey tin, the reference for Sn, about 0.1 eV per atom too far below white tin, the metal (against the real difference in Mehl et al., arXiv:2010.07168). So a metal's formation energy can be about 0.1 eV too high for each Sn atom, as our fit to measured intermetallics also finds, with a wide scatter. That changes its energy above the hull only where elemental Sn is a competing phase."], "values": {"formation_energy_eV_per_atom": -0.343, "energy_above_hull_meV_per_atom": 42, "cohesive_energy_eV_per_atom": 3.1, "band_gap_eV": 0.0, "states_at_fermi_level_per_eV_per_atom": 0.32, "unenhanced_sommerfeld_coefficient_mJ_per_K2_per_mol_of_atoms": 0.75, "density_g_per_cm3": 6.1, "volume_Å3_per_atom": 24.59, "magnetic_order": "none", "formation_energy_with_spin_orbit_eV_per_atom": -0.345, "band_gap_with_spin_orbit_eV": 0.0, "states_at_fermi_level_with_spin_orbit_per_eV_per_atom": 0.32, "dimensions_of_bonding": 3, "is_polar": false, "nearest_neighbours_Å": {"Ag–Sn": 2.67, "Mg–Sn": 2.85, "Ca–Sn": 3.39}, "neighbours": {"Ca": "8 Sn (4 at 3.39 and 4 at 3.87 Å), 6 Ag (4 at 3.40 and 2 at 3.83 Å) and 2 Mg at 3.83 Å", "Mg": "4 Sn at 2.85 Å, 4 Ag at 3.12 Å and 4 Ca at 3.83 Å", "Ag1": "4 Sn at 2.85 Å, 4 Mg at 3.12 Å and 4 Ca at 3.83 Å", "Ag2": "5 Sn (1 at 2.67 and 4 at 2.87 Å) and 4 Ca at 3.40 Å", "Sn1 and Sn2": "4 Ag at 2.87 Å, 4 Sn at 3.12 Å and 4 Ca at 3.87 Å", "Sn3": "3 Ag (1 at 2.67 and 2 at 2.85 Å), 2 Mg at 2.85 Å and 4 Ca at 3.39 Å"}, "lowest_mixture_of_other_formulas": [{"formula": "CaAgSn", "space_group": "Imm2", "share_of_atoms": 0.6, "formation_energy_eV_per_atom": -0.566, "structure_is_by_analogy": true}, {"formula": "MgAgSn", "space_group": "F-43m", "share_of_atoms": 0.3, "formation_energy_eV_per_atom": -0.153, "structure_is_by_analogy": true}, {"formula": "Sn", "share_of_atoms": 0.1}], "energy_above_that_mixture_meV_per_atom": 42}, "structure": {"cell": {"a": 4.416, "c": 12.613}, "sites": [["Ca", "2g", 0, 0.5, 0.2476], ["Mg", "1a", 0, 0, 0], ["Ag", "1b", 0.5, 0.5, 0], ["Ag", "2g", 0, 0.5, 0.6453], ["Sn", "1c", 0.5, 0.5, 0.5], ["Sn", "1d", 0, 0, 0.5], ["Sn", "2g", 0, 0.5, 0.8571]], "relaxed_in": "r²SCAN", "before_relaxation": {"source": "a calculated one from the Alexandria database", "space_group": "P-4m2", "cell": {"a": 4.422, "c": 12.828}, "sites": [["Ca", "2g", 0, 0.5, 0.2537], ["Mg", "1a", 0, 0, 0], ["Ag", "1b", 0.5, 0.5, 0], ["Ag", "2g", 0, 0.5, 0.6461], ["Sn", "1c", 0.5, 0.5, 0.5], ["Sn", "1d", 0, 0, 0.5], ["Sn", "2g", 0, 0.5, 0.8562]]}}, "notes_on_the_results": {"notes": ["No lower state came from starting with parallel spins."]}, "run_times": {"relaxation_and_ground_state": ["The learned potential PET-MAD, first guess at the structure, which DFT may not use (10 atoms): 17 s on 4 vCPUs (AMD EPYC).", "r²SCAN single point, 5 runs (10 atoms): from 17 s (128 k-points, light settings) to 43 s (384 k-points) on 4 vCPUs (Intel Xeon), summing to 2.4 min.", "r²SCAN relaxation (10 atoms, 144 k-points, 5 steps): 36 s on 4 vCPUs (Intel Xeon).", "r²SCAN single point with band energies (10 atoms, 196 k-points, bands at 111 k-points): 22 s on 16 vCPUs (Intel Xeon).", "r²SCAN single point with density of states (10 atoms, 147 k-points, 1,176-point k-mesh for the density of states): 15 s on 16 vCPUs (Intel Xeon).", "r²SCAN+SOC single point with density of states (10 atoms, 147 k-points, 1,176-point k-mesh for the density of states): 89 s on 16 vCPUs (Intel Xeon).", "Together these used 47 vCPU-minutes."]}}